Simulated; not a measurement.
{"formula": "Ta2RuRh", "space_group": "C2/m", "property": "Bader charges", "method": {"name": "r²SCAN, with Bader's analysis of the density", "program": "our DFT code", "known_error": "In our tests on over 100 crystals, our DFT code's and VASP's mean charges of an element differed by 0.01 e in the median, and by about 0.3 e at most, in perchlorates, where our DFT code's match a calculation with all the electrons."}, "notes": ["Sites are numbered by element in the order of the structure's list, and are given only where an element's atoms differ by 0.05 e or more.", "A Bader charge is not an oxidation state: in a salt it's usually smaller, and in an alloy it also counts how the atoms share the space.", "Our own script averages the atoms' charges, and gives any maximum of the density on a bond between two like atoms of a non-metal or metalloid to those atoms.", "Electrons between the atoms, as in an electride, count as an atom's unless the density has a maximum there.", "The values leave out spin–orbit coupling."], "values": {"mean_charges_e": {"Ta": 1.11, "Ru": -1.18, "Rh": -1.04}, "charges_of_unlike_sites_e": {"Ta1": 1.26, "Ta2": 0.96}, "mean_basin_volumes_Å3": {"Ta": 13.9, "Ru": 18.1, "Rh": 17.4}}, "structure": {"cell": {"a": 17.951, "b": 2.995, "c": 4.721, "beta": 93.8}, "sites": [["Ta", "4i", 0.0654, 0, 0.2675], ["Ta", "4i", 0.186, 0, 0.8702], ["Ru", "4i", 0.4421, 0, 0.239], ["Rh", "4i", 0.3139, 0, 0.6089]], "relaxed_in": "r²SCAN", "starting_structure": "a calculated one from the Alexandria database"}, "ground_state": {"method": "r²SCAN", "program": "our DFT code", "energy_above_hull_meV_per_atom": 78, "magnetic_order": "none"}, "run_times": {"this_property": ["Our DFT code, r²SCAN single point with Bader charges (8 atoms, 972 k-points): 9 s on 16 vCPUs (AMD EPYC)."]}}